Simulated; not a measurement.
{"formula": "Y6PtCu2", "space_group": "Immm", "property": "relaxed structure and formation energy", "method": {"name": "r²SCAN", "program": "dft", "known_error": "On alloys and other crystals with few anions or none in our tests, it missed measured formation enthalpies by 0.05 eV per atom and volumes by 1.5% on average. Its competing phases and elements may have used any of our builds. Put on one zero, their energies agreed within 0.13 meV per atom in nine of ten, but about one magnetic run in fifty ended in another state."}, "notes": ["A learned potential took the relaxation's first steps, and DFT finished it. No distortion of lower symmetry was looked for, except any that an order of spins or orbitals brings, so the crystal may be unstable against one.", "The values with spin–orbit coupling rest on a further run, with no atom moved. All the others leave it out.", "The hull is built from a list of measured and predicted phases of these elements, in the same method. Most of those were relaxed by a learned potential and then loosely by DFT, which in a few left the potential's cell as it was.", "In our tests the cohesive energies of 22 transition metals missed by 0.4 eV per atom on average, and a compound carries its elements' errors in proportion.", "The states at the Fermi level are averaged over about 0.1 eV.", "A label such as Y1 counts that element's sites, in the structure's order.", "The formation energy is relative to hcp Y (ferromagnetic in r²SCAN, unlike the real metal; the moments lower that metal by about 40 meV per Y atom), fcc Pt and fcc Cu.", "Our list of phases has no other structure of this formula, so none was compared."], "values": {"formation_energy_eV_per_atom": -0.389, "energy_above_hull_meV_per_atom": 55, "cohesive_energy_eV_per_atom": 4.63, "band_gap_eV": 0.0, "states_at_fermi_level_per_eV_per_atom": 0.86, "unenhanced_sommerfeld_coefficient_mJ_per_K2_per_mol_of_atoms": 2.02, "density_g_per_cm3": 6.37, "volume_Å3_per_atom": 24.8, "magnetic_order": "none", "formation_energy_with_spin_orbit_eV_per_atom": -0.386, "band_gap_with_spin_orbit_eV": 0.0, "states_at_fermi_level_with_spin_orbit_per_eV_per_atom": 0.86, "dimensions_of_bonding": 3, "is_polar": false, "nearest_neighbours_Å": {"Cu–Cu": 2.29, "Y–Cu": 2.78, "Y–Pt": 2.95}, "neighbours": {"Y1": "3 Cu (1 at 2.78 and 2 at 2.90 Å), 9 Y at 3.30 to 3.70 Å and 1 Pt at 3.33 Å", "Y2": "2 Pt at 2.95 and 3.03 Å, 2 Cu at 2.95 and 3.29 Å and 9 Y at 3.46 to 3.70 Å", "Y3": "2 Pt at 3.04 and 3.88 Å, 3 Cu at 3.06 Å and 9 Y at 3.39 to 3.60 Å", "Pt1": "8 Y (4 at 3.03 and 4 at 3.04 Å) and 2 Cu at 3.42 Å", "Pt2": "12 Y (4 at 2.95, 4 at 3.33 and 4 at 3.88 Å) [distorted icosahedron]", "Cu1": "1 Cu at 2.82 Å, 8 Y (4 at 2.90, 2 at 2.95 and 2 at 3.06 Å) and 1 Pt at 3.42 Å", "Cu2": "1 Cu at 2.29 Å and 8 Y (2 at 2.78, 4 at 3.06 and 2 at 3.29 Å)"}, "lowest_mixture_of_other_formulas": [{"formula": "YCu", "space_group": "Pnma", "share_of_atoms": 0.444, "formation_energy_eV_per_atom": -0.242, "structure_is_from": "the Materials Project"}, {"formula": "Y3Pt", "space_group": "Pnma", "share_of_atoms": 0.444, "formation_energy_eV_per_atom": -0.756, "structure_is_from": "the Materials Project"}, {"formula": "Y", "share_of_atoms": 0.111}], "energy_above_that_mixture_meV_per_atom": 55}, "structure": {"cell": {"a": 9.656, "b": 9.616, "c": 9.615}, "sites": [["Y", "8l", 0, 0.3004, 0.3285], ["Y", "8m", 0.1836, 0, 0.255], ["Y", "8n", 0.1756, 0.2627, 0], ["Pt", "2a", 0, 0, 0], ["Pt", "2c", 0.5, 0.5, 0], ["Cu", "4e", 0.3539, 0, 0], ["Cu", "4j", 0.5, 0, 0.3809]], "relaxed_in": "r²SCAN", "before_relaxation": {"source": "a calculated one from the Alexandria database", "space_group": "Immm", "cell": {"a": 9.617, "b": 9.646, "c": 9.695}, "sites": [["Y", "8l", 0, 0.2983, 0.3273], ["Y", "8m", 0.1845, 0, 0.2544], ["Y", "8n", 0.1762, 0.2634, 0], ["Pt", "2a", 0, 0, 0], ["Pt", "2c", 0.5, 0.5, 0], ["Cu", "4e", 0.3543, 0, 0], ["Cu", "4j", 0.5, 0, 0.3794]]}}, "notes_on_the_results": {"notes": ["No lower state came from starting with parallel or opposed spins."]}, "run_times": {"relaxation_and_ground_state": ["The learned potential PET-MAD, first guess at the structure, which DFT may not use (18 atoms): 13 s on 4 vCPUs (AMD EPYC).", "r²SCAN single point, 2 runs (18 atoms): 29 s (72 k-points, light settings) and 96 s (3×3×3 k-mesh, spin-polarised) on 4 vCPUs (Intel Xeon).", "r²SCAN single point, 19 runs: from 15 s to 69 s (both of those: 18 atoms, 72 k-points, spin-polarised, light settings) on 16 vCPUs, summing to 12 min.", "r²SCAN relaxation (18 atoms, 96 k-points, 5 steps): 11 s on 16 vCPUs (AMD EPYC).", "r²SCAN single point with band energies (18 atoms, 96 k-points, bands at 107 k-points): 15 s on 16 vCPUs (AMD EPYC).", "r²SCAN single point with density of states (18 atoms, 45 k-points, 360-point k-mesh for the density of states): 24 s on 16 vCPUs (Intel Xeon).", "r²SCAN+SOC single point with density of states (18 atoms, 45 k-points, 360-point k-mesh for the density of states): 64 s on 16 vCPUs (Intel Xeon).", "Together these used 4.0 vCPU-hours."]}}